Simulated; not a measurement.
{"formula": "PbCo(PO4)2", "space_group": "C2/m", "property": "Bader charges", "method": {"name": "r²SCAN+U (U = 2.3 eV on Co), with Bader's analysis of the density", "program": "our DFT code", "known_error": "In our tests on over 100 crystals, our DFT code's and VASP's mean charges of an element differed by 0.01 e in the median, and by about 0.3 e at most, in perchlorates, where our DFT code's match a calculation with all the electrons."}, "notes": ["Sites are numbered by element in the order of the structure's list, and are given only where an element's atoms differ by 0.05 e or more.", "A Bader charge is not an oxidation state: in a salt it's usually smaller, and in an alloy it also counts how the atoms share the space.", "Our own script averages the atoms' charges, and gives any maximum of the density on a bond between two like atoms of a non-metal or metalloid to those atoms.", "The values leave out spin–orbit coupling.", "The remaining notes are on the crystal's structure and ground state.", "In our tests on oxides, the gap in r²SCAN with a U missed measured ones by 0.5 eV on average, and was about as often too wide as too narrow.", "r²SCAN+U can choose the wrong magnetic order, or give one to a crystal that really has none."], "structure": {"cell": {"a": 8.004, "b": 5.332, "c": 6.721, "beta": 91.31}, "sites": [["Pb", "2a", 0, 0, 0], ["Co", "2c", 0, 0, 0.5], ["P", "4i", 0.3504, 0, 0.747], ["O", "4i", 0.2409, 0, 0.5647], ["O", "4i", 0.2621, 0, 0.9489], ["O", "8j", 0.0344, 0.2612, 0.2519]], "relaxed_in": "r²SCAN+U (U = 2.3 eV on Co)", "starting_structure": "a calculated one from the Open Quantum Materials Database"}, "values": {"mean_charges_e": {"Pb": 2.29, "Co": 1.51, "P": 3.87, "O": -1.44}, "charges_of_unlike_sites_e": {"O1": -1.5, "O2": -1.42, "O3": -1.42}, "mean_basin_volumes_Å3": {"Pb": 13.5, "Co": 9.5, "P": 2.9, "O": 14.3}}, "ground_state": {"method": "r²SCAN+U", "program": "our DFT code", "energy_above_hull_meV_per_atom": 40, "magnetic_order": "antiferromagnetic"}, "notes_on_the_results": {"notes": ["The remaining notes are on the crystal's structure and ground state.", "Its competing phases had fewer starts in their searches, so one with Co may have a lower state too, which would raise the energy above the hull."]}, "run_times": {"this_property": ["Our DFT code, r²SCAN+U single point with Bader charges (24 atoms, 144 k-points, spin-polarised): 2.0 min on 16 vCPUs (Intel Xeon)."]}}